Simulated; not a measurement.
{"formula": "Ba2ZrS4", "space_group": "I4/mmm", "property": "the band gap in LAK, TASK, mTASK or HLE17, semilocal stand-ins for a hybrid", "method": {"name": "a meta-GGA made for gaps, starting from the crystal as relaxed in r²SCAN+rVV10", "program": "VASP 6.6.1", "settings": {"functional": "LAK"}, "run_in": "LAK", "in_general": "Each meta-GGA is self-consistent on the ground state's structure and magnetic order, without spin–orbit coupling. Against measured gaps, our mean signed errors for s–p semiconductors and for insulators over 4.5 eV were: TASK +0.1 and −0.5 eV, mTASK +0.4 and +0.5, LAK −0.2 and −2.4, HLE17 −0.3 and −1.7, and r²SCAN −0.6 and −2.5. All were low for oxides with empty d shells, and TASK averaged −0.7 in oxides and fluorides. VASP gives the levels, and our own scripts find the band edges. Any check in GPAW calls Libxc through a wrapper of our own for LAK and HLE17, and makes some of its PAW files afresh."}, "values": {"band_gap_in_LAK_in_eV": 1.14, "excess_of_the_least_direct_gap_over_the_band_gap_in_LAK_in_eV": 0.16}, "structure": {"cell": {"a": 4.959, "c": 15.761}, "sites": [["Ba", "4e", 0, 0, 0.3582], ["Zr", "2a", 0, 0, 0], ["S", "4c", 0, 0.5, 0], ["S", "4e", 0, 0, 0.1636]], "relaxed_in": "r²SCAN+rVV10", "starting_structure": "a calculated one from the Materials Project"}, "notes_on_the_results": {"notes": ["Band gap in LAK, by VASP, on the structure that r²SCAN+rVV10 gave: 1.14 eV, indirect, from the zone-boundary point k = (0.5, 0.5, 0) to Γ. The least direct gap is 1.30 eV, at Γ. Here k is in the reciprocal axes of the conventional cell.", "Band gap in r²SCAN+rVV10 itself, by our DFT code in the ground state: 0.89 eV, indirect, from the zone-boundary point k = (0.5, 0.5, 0) to Γ."]}, "run_times": {"this_calculation": ["VASP, LAK ground state and band-edge search (7 atoms, 100 k-points): 2.6 min on 16 vCPUs (AMD EPYC)."]}}